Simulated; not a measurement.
{"formula": "YbNi2Ge", "space_group": "P6_3/mmc", "property": "Bader charges", "method": {"name": "r²SCAN, with Bader's analysis of the density", "program": "our DFT code", "known_error": "In our tests on over 100 crystals, our DFT code's and VASP's mean charges of an element differed by 0.01 e in the median, and by about 0.3 e at most, in perchlorates, where our DFT code's match a calculation with all the electrons."}, "notes": ["A Bader charge is not an oxidation state: in a salt it's usually smaller, and in an alloy it also counts how the atoms share the space.", "Our own script averages the atoms' charges, and gives any maximum of the density on a bond between two like atoms of a non-metal or metalloid to those atoms.", "Electrons between the atoms, as in an electride, count as an atom's unless the density has a maximum there.", "The values leave out spin–orbit coupling.", "The remaining notes are on the crystal's structure and ground state.", "r²SCAN binds trivalent Yb too weakly, by about 0.6 eV for each Yb atom beyond its usual error, and divalent YbCl₂ by 0.4, in our tests against measurement. It also puts Yb's filled 4f levels too high, which narrows the gap of a compound of divalent Yb or closes it."], "caution": "The crystal's structure or ground state is in some doubt; see the notes after the results.", "structure": {"cell": {"a": 4.037, "c": 9.314}, "sites": [["Yb", "2c", "1/3", "2/3", 0.25], ["Ni", "4f", "1/3", "2/3", 0.5496], ["Ge", "2a", 0, 0, 0]], "relaxed_in": "r²SCAN", "starting_structure": "a calculated one from the Alexandria database"}, "values": {"mean_charges_e": {"Yb": 1.42, "Ni": -0.53, "Ge": -0.36}, "mean_basin_volumes_Å3": {"Yb": 16.4, "Ni": 15.3, "Ge": 18.7}}, "ground_state": {"method": "r²SCAN", "program": "our DFT code", "energy_above_hull_meV_per_atom": 42, "magnetic_order": "none"}, "notes_on_the_results": {"notes": ["The remaining notes are on the crystal's structure and ground state.", "Spin–orbit coupling takes the ground state's density of states at the Fermi level from 0.95 to 2.03 per eV per atom. So large a change may come from a sharp peak, and is then unreliable."]}, "run_times": {"this_property": ["Our DFT code, r²SCAN single point with Bader charges (8 atoms, 864 k-points): 20 s on 4 vCPUs (AMD EPYC)."]}}